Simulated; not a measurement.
{"formula": "Ca8Pt3Au2", "space_group": "Cmmm", "property": "optical response and colour of a metal", "method": {"name": "r²SCAN", "program": "dft", "known_error": "In our tests on 21 metals, its reflectance near 633 nm missed the measured one by 4 percentage points in the median, but by 19 to 28 in copper, TiN and AuAl₂, and in an earlier test by 38 in VN."}, "notes": ["The spectrum is that of independent particles, without local fields or spin–orbit coupling. The free electrons' damping isn't calculated, but taken as 0.1 eV. The transitions between bands are smeared by 0.1 eV, and their lifetimes, which would smooth peaks and dips, are left out.", "A reflectance is a flat surface's at normal incidence, and the colour is that of its mirror reflection in daylight. They and ε are means over polarisations. The film is free-standing and has that mean ε, and the sunlight is AM1.5G. The sphere is far smaller than the wavelength, and a value for a range is a mean over photon energy.", "The lowest plasmon is taken as the first energy at which ε₁ rises through zero with an ε₂ under 2, or under 5 if that zero is sharp. The strongest peak of energy loss can lie far higher. Over 8 eV ε₁ often grazes zero, so the plasmon can be many eV wide, and another zero could have counted. Its energy hasn't been tested against measurement."], "structure": {"cell": {"a": 9.956, "b": 14.165, "c": 4.98}, "sites": [["Ca", "4i", 0, 0.1198, 0], ["Ca", "4i", 0, 0.3813, 0], ["Ca", "8q", 0.2478, 0.3808, 0.5], ["Pt", "2c", 0.5, 0, 0.5], ["Pt", "4g", 0.2473, 0, 0], ["Au", "4j", 0, 0.2495, 0.5]], "relaxed_in": "r²SCAN", "starting_structure": "a calculated one from the Alexandria database"}, "values": {"unscreened_plasma_energy_of_free_electrons_eV": 2.96, "least_unscreened_plasma_energy_over_polarisations_eV": 2.84, "polarisation_of_plasmon_and_onset": "none, as they are those of the mean ε", "lowest_plasmon_eV": 10.02, "interband_onset_eV": null, "reflectance_percent": {"450 nm": 54, "550 nm": 55, "633 nm": 66, "650 nm": 67}, "permittivity_at_633_nm": {"ε1": -8.7, "ε2": 9.0}, "interband_ε2": {"0.5 eV": 52, "0.75 eV": 44, "1 eV": 38, "1.25 eV": 29, "1.5 eV": 23, "2 eV": 8.4, "3 eV": 3.9, "5 eV": 4.3}, "plasmonic_quality_−ε1/ε2_at_633_nm": 0.97, "colour_CIELAB": {"L*": 80, "a*": 6, "b*": 4, "C*": 7}, "sunlight_absorbed_by_an_opaque_piece_percent": 38, "daylight_through_a_10_nm_film_percent": 46, "width_of_hyperbolic_range_eV": 0.0, "absorption_of_a_small_sphere_in_water_um2_per_um3": {"400 to 700 nm": 39, "700 to 1350 nm": 5.3}, "mean_interband_ε2_from_800_to_2500_nm": 36}, "ground_state": {"method": "r²SCAN", "program": "dft", "energy_above_hull_meV_per_atom": 61, "magnetic_order": "none"}, "notes_on_the_results": {"notes": ["The free electrons' plasma energy is 2.96 eV (2.9 along a, 3.1 along b and 2.8 along c). The mean ε₁ first rises through zero at 3.82 eV, but with an ε₂ of 3.5 that is too damped to count as a plasmon. With such a loss a zero counts only if its width is under a fifth of its energy, and this one's width is more than that energy. The lowest zero that is sharp, or has little loss, is the plasmon at 10.02 eV.", "Up to 8 eV, the mean ε₂ of the transitions between bands has a local peak of 6.1 at 5.9 eV. It is already over 1 at 0.3 eV, the lowest energy that is looked at, so no onset is given. A clear window, in which it stays under 1 just above the plasmon, is looked for only where the plasmon lies under 5 eV.", "At 633 nm, depending on the polarisation, it reflects 63% along a, 71% along b and 63% along c, a contrast of 7 points by the unrounded values.", "Between 0.5 and 5 eV, a small sphere of it in water absorbs with its most prominent peak at 3.04 eV, where its cross-section for each volume is 72 μm² per μm³ and ε is −2.9 + 3.9i for the polarisation that absorbs most. The sphere's plasmon needs ε₁ near −3.5 and a small ε₂.", "From 3.20 eV to 3.99 eV, ε₁ is negative for one polarisation and positive for another, and that is the widest of several such stretches. But to count as hyperbolic it has to be larger in size than ε₂ in both, and no such range is 0.05 eV wide. Within that stretch it comes nearest at 3.68 eV, where ε is −0.50 + 2.9i along a, 0.36 + 4.4i along b and −0.37 + 3.5i along c."]}, "run_times": {"this_property": ["r²SCAN single point with independent-particle optics (13 atoms, 180 k-points, 90-point k-mesh for the optics, 239 bands, k·p interpolation between the k-points): 2.5 min on 4 vCPUs (AMD EPYC)."]}}